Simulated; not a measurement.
{"formula": "Sc2AgGa2", "space_group": "C2/m", "property": "optical response and colour of a metal", "method": {"name": "r²SCAN", "program": "dft", "known_error": "In our tests on 21 metals, its reflectance near 633 nm missed the measured one by 4 percentage points in the median, but by 19 to 28 in copper, TiN and AuAl₂, and in an earlier test by 38 in VN."}, "notes": ["The spectrum is that of independent particles, without local fields or spin–orbit coupling. The free electrons' damping isn't calculated, but taken as 0.1 eV. The transitions between bands are smeared by 0.1 eV, and their lifetimes, which would smooth peaks and dips, are left out.", "A reflectance is a flat surface's at normal incidence, and the colour is that of its mirror reflection in daylight. They and ε are means over polarisations. The film is free-standing and has that mean ε, and the sunlight is AM1.5G. The sphere is far smaller than the wavelength, and a value for a range is a mean over photon energy.", "r²SCAN puts the filled d bands of Ag too high, so any transitions from them begin too low, in a true metal by some tenths of an eV.", "The lowest plasmon is taken as the first energy at which ε₁ rises through zero with an ε₂ under 2, or under 5 if that zero is sharp. The strongest peak of energy loss can lie far higher. Over 8 eV ε₁ often grazes zero, so the plasmon can be many eV wide, and another zero could have counted. Its energy hasn't been tested against measurement."], "caution": "The crystal's structure or ground state is in some doubt; see the notes after the results.", "values": {"unscreened_plasma_energy_of_free_electrons_eV": 2.89, "least_unscreened_plasma_energy_over_polarisations_eV": 2.19, "polarisation_of_plasmon_and_onset": "in the direction in which the crystal conducts best", "lowest_plasmon_eV": 13.27, "interband_onset_eV": null, "reflectance_percent": {"450 nm": 41, "550 nm": 47, "633 nm": 49, "650 nm": 50}, "permittivity_at_633_nm": {"ε1": -1.5, "ε2": 14}, "interband_ε2": {"0.5 eV": 76, "0.75 eV": 46, "1 eV": 33, "1.25 eV": 30, "1.5 eV": 20, "2 eV": 13, "3 eV": 9.9, "5 eV": 11}, "plasmonic_quality_−ε1/ε2_at_633_nm": 0.11, "colour_CIELAB": {"L*": 74, "a*": 0, "b*": 6, "C*": 6}, "sunlight_absorbed_by_an_opaque_piece_percent": 44, "daylight_through_a_10_nm_film_percent": 35, "width_of_hyperbolic_range_eV": 0.0, "absorption_of_a_small_sphere_in_water_um2_per_um3": {"400 to 700 nm": 21, "700 to 1350 nm": 6.3}, "mean_interband_ε2_from_800_to_2500_nm": 38}, "structure": {"cell": {"a": 10.349, "b": 4.244, "c": 9.777, "beta": 116.68}, "sites": [["Sc", "4i", 0.0062, 0, 0.3273], ["Sc", "4i", 0.1745, 0, 0.0985], ["Ag", "4i", 0.2806, 0, 0.6478], ["Ga", "4i", 0.368, 0, 0.4204], ["Ga", "4i", 0.4647, 0, 0.1125]], "relaxed_in": "r²SCAN", "starting_structure": "a calculated one from the Alexandria database"}, "ground_state": {"method": "r²SCAN", "program": "dft", "energy_above_hull_meV_per_atom": 30, "magnetic_order": "none"}, "notes_on_the_results": {"notes": ["The free electrons' plasma energy is 2.89 eV (3.2 at 28° from a, 3.2 along b and 2.2 at 55° from c). The plasmon is given for light polarised in the direction in which the crystal conducts best. That polarisation's ε₁ first rises through zero at 2.51 eV, but with an ε₂ of 10 that is too damped to count as a plasmon. The lowest zero that is sharp, or has little loss, is the plasmon at 13.27 eV.", "Up to 8 eV, the mean ε₂ of the transitions between bands has a local peak of 11 at 4.8 eV. For light polarised in the direction in which the crystal conducts best, the ε₂ of the transitions between bands is already over 1 at 0.3 eV, the lowest energy that is looked at, so no onset is given. A clear window, in which it stays under 1 just above the plasmon, is looked for only where the plasmon lies under 5 eV.", "At 633 nm, by axis, ε is −3.7 + 17i at 46° from a, −0.72 + 11i at 19° from c and 0.00 + 13i along b. Depending on the polarisation, the reflectance runs from 44 to 56%, a contrast of 11 points by the unrounded values.", "The absorption of a small sphere of it in water has no strong, clear peak between 0.5 and 5 eV, but rises to 47 μm² per μm³ by 5 eV. The sphere's plasmon needs ε₁ near −3.5 and a small ε₂.", "From 1.96 eV to 3.22 eV, ε₁ is negative for one polarisation and positive for another, and that is the widest of several such stretches. But to count as hyperbolic it has to be larger in size than ε₂ in both, and no such range is 0.05 eV wide. Within that stretch it comes nearest at 2.60 eV, where ε is −2.3 + 9.7i nearly perpendicular to the bc plane and 2.2 + 10i at 3° from c.", "The remaining notes are on the crystal's structure and ground state.", "The crystal lies 30 meV per atom above another structure of this formula, one from OQMD in space group P4/mbm."]}, "run_times": {"this_property": ["r²SCAN single point with independent-particle optics (10 atoms, 320 k-points, 160-point k-mesh for the optics, 144 bands, k·p interpolation between the k-points): 33 s on 16 vCPUs (AMD EPYC)."]}}